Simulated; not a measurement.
{"formula": "CsKTe", "space_group": "P4/nmm", "property": "refractive index and optical absorption", "method": {"name": "r²SCAN+rVV10 by independent particles, moved to HSE06's gap, without excitons, local fields, phonons or spin–orbit coupling", "program": "dft", "known_error": "In our tests on 54 crystals with direct gaps over 1.2 eV, it missed the refractive index measured below the gap by 3% on average, while Abbe numbers were about a quarter too high, and absorption near the edge was often only half the measured."}, "notes": ["If p, d or f levels of Te form a band edge, spin–orbit coupling mixes them, which can brighten a weak or forbidden transition, though not one that parity forbids, and can shrink the spread between polarisations.", "The onsets share the error of HSE06's gap. In our tests on 150 semiconductors to which it gave 1 to 4 eV, HSE06 missed the measured gap by 0.3 eV on average, and was up to about 1 eV too narrow in ionic ones.", "The remaining notes are on the crystal's structure and ground state.", "The gap in r²SCAN+rVV10 is typically 20 to 30% too narrow, by our tests.", "With spin–orbit coupling a gap in r²SCAN+rVV10 is usually too narrow, so it needn't be nearer the real one than the gap without."], "caution": "Some of these results are doubtful; see the notes after them.", "structure": {"origin_choice": 2, "cell": {"a": 5.519, "c": 9.107}, "sites": [["Cs", "2c", 0.25, 0.25, 0.3561], ["K", "2a", 0.75, 0.25, 0], ["Te", "2c", 0.25, 0.25, 0.7711]], "relaxed_in": "r²SCAN+rVV10", "starting_structure": "a calculated one, made by putting other elements into a structure from the Materials Project or the Crystallography Open Database and relaxing it with the learned potential PET-OMat"}, "values": {"refractive_index_at_long_wavelengths": 1.98, "electronic_permittivity": 3.91, "refractive_index_at_589_nm": 2.1, "refractive_index_at_589_nm_by_polarisation": {"across c": 2.08, "along c": 2.14}, "birefringence_at_long_wavelengths": 0.046, "birefringence_at_589_nm": 0.061, "abbe_number": 9.5, "onset_of_direct_absorption_at_1_per_μm_eV": 3.03, "onset_above_band_gap_eV": 0.18, "onset_of_direct_absorption_at_10_per_μm_eV": 3.61, "direct_absorption_at_589_nm_per_μm": 0, "efficiency_of_an_ideal_solar_cell_0.5_μm_thick_by_direct_absorption_percent": 4.0}, "ground_state": {"method": "r²SCAN+rVV10", "program": "dft", "energy_above_hull_meV_per_atom": 24, "magnetic_order": "none"}, "notes_on_the_results": {"notes": ["Every transition is moved up by 0.36 eV, which makes the least direct gap 2.85 eV, as in HSE06. That is also its band gap.", "The transition across r²SCAN+rVV10's least direct gap, at Γ, is forbidden or nearly so: its Kane energy 2|p|²/m is under 0.01 eV. The first transition at that point whose mean Kane energy is 1 eV or more lies 0.15 eV higher.", "Some polarisation reaches 1 per μm at 3.01 eV, and at 3.18 eV all of them do, a spread of 0.17 eV. By axis, it is first reached at 3.01 eV across c and 3.18 eV along c.", "Up to 10 eV, the mean ε₂, smoothed by 0.1 eV, has peaks of 7.7 at 4.5 eV, 6.0 at 5.5 eV, 2.4 at 7.7 eV and 1.9 at 9.1 eV.", "Sunlight (AM1.5G) offers 2.8 mA/cm² above the band gap of 2.85 eV, of which a film 500 nm thick on a mirror, with no reflection at its front, absorbs 1.7. With only the radiative loss of a perfect absorber with that gap, a film's efficiency would be 4.0%.", "Spin–orbit coupling, which is left out, narrows the least direct gap by 0.25 eV, and may move the onsets by as much. The Abbe number would be lower, with the edge so near to blue light.", "The remaining notes are on the crystal's structure and ground state.", "The crystal lies 24 meV per atom above another structure of this formula, one from OQMD in space group Pnma."]}, "run_times": {"this_property": ["HSE06 single point (6 atoms, 32 k-points): 5 s on 16 vCPUs (AMD EPYC).", "r²SCAN+rVV10 single point with independent-particle optics (6 atoms, 75 k-points, 80 bands, k·p interpolation between the k-points): 48 s on 4 vCPUs (Intel Xeon).", "r²SCAN+rVV10 single point with independent-particle optics (6 atoms, 75 k-points, 1 k-point for the optics, 15 empty bands): 20 s on 4 vCPUs (Intel Xeon).", "Together these used 5.9 vCPU-minutes."]}}